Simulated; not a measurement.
{"formula": "AgTe3", "space_group": "I4/mmm", "property": "Bader charges", "method": {"name": "r²SCAN+rVV10, with Bader's analysis of the density", "program": "our DFT code", "known_error": "In our tests on over 100 crystals, our DFT code's and VASP's mean charges of an element differed by 0.01 e in the median, and by about 0.3 e at most, in perchlorates, where our DFT code's match a calculation with all the electrons."}, "notes": ["Sites are numbered by element in the order of the structure's list, and are given only where an element's atoms differ by 0.05 e or more.", "A Bader charge is not an oxidation state: in a salt it's usually smaller, and in an alloy it also counts how the atoms share the space.", "Our own script averages the atoms' charges, and gives any maximum of the density on a bond between two like atoms of a non-metal or metalloid to those atoms.", "Electrons between the atoms, as in an electride, count as an atom's unless the density has a maximum there.", "The values leave out spin–orbit coupling."], "caution": "The crystal's structure or ground state is in some doubt; see the notes after the results.", "values": {"mean_charges_e": {"Ag": 0.22, "Te": -0.07}, "charges_of_unlike_sites_e": {"Te1": -0.16, "Te2": -0.03}, "mean_basin_volumes_Å3": {"Ag": 21.5, "Te": 30.5}}, "structure": {"cell": {"a": 4.359, "c": 11.896}, "sites": [["Ag", "2a", 0, 0, 0], ["Te", "2b", 0, 0, 0.5], ["Te", "4e", 0, 0, 0.2465]], "relaxed_in": "r²SCAN+rVV10", "starting_structure": "a calculated one from the Alexandria database"}, "ground_state": {"method": "r²SCAN+rVV10", "program": "our DFT code", "energy_above_hull_meV_per_atom": 38, "magnetic_order": "none"}, "notes_on_the_results": {"notes": ["The remaining notes are on the crystal's structure and ground state.", "The crystal's relaxation began in space group Immm with 4 atoms in the primitive cell, and ended within 0.03 Å of the higher symmetry of space group I4/mmm.", "Another structure of this formula, one from the Materials Project in space group Im-3m, lies 28 meV per atom below the crystal."]}, "run_times": {"this_property": ["Our DFT code, r²SCAN+rVV10 single point with Bader charges (4 atoms, 1,944 k-points): 13 s on 16 vCPUs (Intel Xeon)."]}}